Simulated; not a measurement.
{"formula": "NaSr3Be3(BO3)3F4", "space_group": "R3m", "property": "elastic stiffness", "method": {"name": "r²SCAN, from the stresses under strains of about 1% with the atoms relaxed, at 0 K", "program": "dft", "known_error": "In our tests of r²SCAN on semiconductors and insulators without moments, the bulk modulus was typically 6% from the measured one (167 crystals), and the shear modulus 4%, mostly too high (57)."}, "notes": ["The constants are the independent ones, in Voigt's notation, with x along a and y in the plane of a and b.", "The first three moduli are a polycrystal's, as Hill's means of Reuss's and Voigt's bounds, and they give the sound speeds and the Debye temperature. The hydrostatic bulk modulus is a single crystal's, in the limit of zero pressure. The minimum conductivity is Cahill's estimate of what vibrations alone would carry in the same solid fully disordered, at high temperature, and isn't the crystal's.", "An elastically stable crystal can still have unstable vibrations.", "The remaining notes are on the crystal's structure and ground state.", "The gap in r²SCAN is typically 20 to 30% too narrow, by our tests."], "structure": {"cell": {"a": 10.506, "c": 8.373}, "sites": [["Na", "3a", 0, 0, 0.0003], ["Sr", "9b", 0.1308, 0.8692, 0.6671], ["Be", "9b", 0.242, 0.758, 0.9687], ["B", "9b", 0.1556, 0.8444, 0.1921], ["O", "9b", 0.2297, 0.7703, 0.1554], ["O", "18c", 0.0059, 0.2413, 0.2095], ["F", "3a", 0, 0, 0.2788], ["F", "9b", 0.2397, 0.7603, 0.4977]], "relaxed_in": "r²SCAN", "starting_structure": "a measured one from the Crystallography Open Database"}, "values": {"bulk_modulus_GPa": 82.6, "shear_modulus_GPa": 31.8, "young_modulus_GPa": 84.5, "poisson_ratio": 0.33, "elastically_stable": true, "elastic_constants_GPa": {"C11": 134, "C12": 64.7, "C13": 53.5, "C33": 132, "C44": 30.8, "C14": 13.6}, "density_g_per_cm3": 3.52, "hydrostatic_bulk_modulus_GPa": 82.5, "bulk_modulus_bounds_GPa": [82.5, 82.7], "shear_modulus_bounds_GPa": [29.0, 34.6], "universal_anisotropy_index": 0.95, "bulk_over_shear_modulus": 2.6, "young_moduli_along_x_y_z_GPa": [84.2, 84.2, 103], "linear_compressibilities_along_x_y_z_per_TPa": [3.82, 3.82, 4.49], "longitudinal_sound_speed_km_per_s": 5.96, "transverse_sound_speed_km_per_s": 3.01, "mean_sound_speed_km_per_s": 3.37, "debye_temperature_K": 443, "minimum_lattice_thermal_conductivity_W_per_m_K": 1.3}, "ground_state": {"method": "r²SCAN", "program": "dft", "energy_above_hull_meV_per_atom": 44, "magnetic_order": "none"}, "run_times": {"this_property": ["r²SCAN relaxation in a fixed cell for the elastic constants, 5 runs (23 atoms, 100 k-points): from 14 s (2 steps) to 36 s (5 steps) on 16 vCPUs (AMD EPYC), summing to 2.5 min."]}}